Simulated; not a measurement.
{"film": "amorphous In–Ga–Zn oxide (In:Ga:Zn = 1:3:2)", "defect": "an added H₂ molecule", "series": "H₂ molecules in amorphous In–Ga–Zn oxide (In:Ga:Zn = 1:3:2), from site to site", "method": "Plane-wave PAW DFT in our DFT code, at the one k-point (¼, ¼, ¼) and at the film's own fixed lattice. r²SCAN found the structures, with the middle of a smooth cutoff at 330 eV in the searches and then at 540 eV. HSE06, DD-PBE0 and HISS are single points at those structures, at 510 eV. DD-PBE0 has 1/ε∞ = 0.294 of exact exchange, by the film's calculated ε∞, and HISS is a double range-separated hybrid. An even number of electrons was relaxed without spin, and then tested for a lower magnetic state in r²SCAN, but in the hybrids only at saddles with a narrow gap. \"HSE06, relaxed\" is no single point, but has each structure converged again in HSE06. At each charge DFT relaxed starting structures about the site, and for a full shell that stayed there a learned potential proposed more. The lowest form at the site was taken, which needn't be the lowest in the cell. Where hops were searched, it then settled, step by step, into any lower minimum that it reaches with its electrons kept, either over less than 0.2 eV or, if that minimum is no hop away, by a way no higher than its lowest hop. Values are for the settled form unless they say otherwise. Only intact H₂ was searched, and a split pair may lie lower. Its turning is treated as a harmonic vibration, which is crude in a wide void. A formation energy has the Fermi level at the conduction edge, counts O from ½O₂ and H from ½H₂ at rest, and has Kumagai and Oba's correction for a charge's images. A level (q/q′) is the Fermi level at which those charges tie. Levels are counted from the same method's conduction edge in the perfect cell, with its atoms at rest, so a negative one is in the gap and a positive one in the band. That edge is at Γ, from a 2×2×2 mesh. Electrons that spread over more than a quarter of the atoms are the band's, and give no value. Atoms' shares and charges, lengths and harmonic wavenumbers are r²SCAN's. A free energy adds the ideal gas and three modes for each atom that comes or goes, and no other change in the film's vibrations or edges. To see whether the glass itself had relaxed, each full shell's form was undone, with any missing O put back in the best of up to 25 holes. A form one hop away wasn't, and may include such a gain. It's the end of one of the lowest few hops, and others may end lower. In, Ga and Zn count as bonded to O within 2.65, 2.35 and 2.5 Å, and to H within 2.45, 2.2 and 2.25. A bond to O is broken or made if it passes that by 0.15 Å on both sides. Coordinates are in Å from the O, the vacant site, the H or the middle of two H.", "film's_making": "The film is modelled by 8 cubic, periodic and stoichiometric cells of 168 atoms, with no surface and no hydrogen of their own. A learned potential cooled each from a melt, at 10 K/ps from 1,900 to 700 K, at no pressure. r²SCAN relaxed the cells to zero pressure, though a cube keeps a shear stress of about 1 GPa, and aged them: it put a vacancy (neutral, and +2) or a proton at each O, or a hydride beside each metal atom, relaxed, undid that and relaxed again, and kept any form that was over 0.04 eV lower with no O–O or metal–metal bond. A wider search can still find lower ones. A sputtered or ALD film isn't made so, and its structure may differ.", "known_errors": "At 34 sites r²SCAN's search was repeated with twice the effort and another seed. Of their 60 forms, 49 kept their energy within 0.05 eV. Seven came out lower, by up to 0.4 eV (about 30% of r²SCAN's gap), and four higher, by up to 0.75. Forms in five compositions were relaxed again in cells eight times as large, in r²SCAN at the lower cutoff and with no new search. Some bare vacancies then gave their electrons to the band, and fell by 0.4 to 1.5 eV (30% of r²SCAN's gap or more), so the small cell can hold forms that a film wouldn't. They were all three neutral ones whose filled level lay within 0.3 eV of the conduction edge, three of 13 from there to 0.7, and seven of nine at +1 within 0.6, but none of 13 deeper forms. With electrons kept at the defect, 39 levels moved by 0.05 eV (root mean square; 4% of that gap), and 81 formation energies by 0.06, but 20 others, in which more than five atoms move over 0.5 Å, by 0.18 (15%). At the same structures, 16 r²SCAN levels differed in VASP by 0.04 eV, and 40 formation energies by 0.07 (root mean squares; 3 and 5% of the gap). From each method's conduction edge, 29 levels lay on average 0.57 eV higher in r²SCAN than in the RPA with G₀W₀'s edge, and 0.40 higher in HSE06 (19 and 14% of G₀W₀'s gap). DD-PBE0's and HISS's differed from the RPA's by 2 and 5% of it (root mean squares), though their gaps are 17% wider.", "lab_check": "We found no measured energy of H₂ in such a film, so that is unchecked. In crystalline ZnO, r²SCAN's harmonic H–H stretch was 1.4% under the one that measured lines imply.", "cell": {"atoms": "In12 Ga36 Zn24 O96", "side_Å": 12.93, "film's_density_g/cm³": 5.48}, "site": "cell 7, site 107, an O that was chosen beside its cell's widest void", "cell's_gap_eV": {"r²SCAN": 1.64, "HSE06": 2.83, "DD-PBE0": 3.98, "HISS": 3.75, "HSE06, relaxed": 2.88}, "charges": [{"charge": "0", "starting_structures": "33, of which 4 went to another place or bonding", "hydrogen_is": "H₂", "hydrogen": [{"nearest_O_Å": 2.254, "other_H_Å": 0.746, "Bader_charge_e": -0.04}, {"nearest_O_Å": 2.277, "other_H_Å": 0.746, "Bader_charge_e": 0.03}], "from_the_chosen_site_Å": 2.61, "film's_change": {"furthest_move": "O by 0.14 Å"}, "atoms_within_3.5_Å_xyz": "H -0.12 0.35 0.01; H 0.12 -0.35 -0.01; O -1.06 1.98 1.26; O 0.70 -2.37 0.86; Zn 0.02 0.89 2.49; O -1.67 -1.37 -1.63; O 0.83 -0.24 -2.59; O 1.85 1.28 1.78; Ga -1.00 -0.09 -2.82; O -0.78 -0.76 3.03; Ga -3.19 -0.85 -0.82; O 3.10 1.16 -1.00; Ga -0.08 -2.34 2.54; Ga 2.62 2.24 0.41", "H's_wavenumbers_cm⁻¹": [4329, 539, 530, 399, 270, 249], "formation_energy_eV": {"r²SCAN": 0.15, "HSE06": 0.24, "DD-PBE0": 0.23, "HISS": 0.19, "HSE06, relaxed": 0.24}, "to_add_for_a_free_energy_eV": {"for its H, against 0.05 bar of H₂": {"100 °C": 0.58, "250 °C": 0.79, "400 °C": 0.99}}}], "note_on_the_runs": "A run of rough relaxations has up to four, with the time of all and the steps of the longest.", "run_times": ["rough r²SCAN relaxations of a search, in our DFT code, 10 runs (168 to 170 atoms): 68 to 1,015 s each on 8 vCPUs (AMD EPYC, Intel Xeon).", "relaxations with a learned potential, and not DFT (170 atoms): 6 s on one shared H100.", "r²SCAN relaxation and single point, in our DFT code (170 atoms): 255 s on 8 vCPUs (AMD EPYC).", "single points in HSE06, DD-PBE0, HISS, with the search for lower states, in our DFT code, 2 runs (168 to 170 atoms): 38 to 56 s each on one H200.", "HSE06 relaxation and single point, in our DFT code, 2 runs (168 to 170 atoms): 22 to 30 s each on one H200.", "r²SCAN force constants by finite differences, in our DFT code (170 atoms): 488 s on 8 vCPUs (AMD EPYC).", "the molecule H₂ in each method, in our DFT code (2 atoms): 68 s on one H200.", "rough r²SCAN relaxations of a search, in our DFT code (168 atoms): 10 s on one H200.", "r²SCAN relaxation and single point, in our DFT code (168 atoms): 14 s on one H200.", "single points in r²SCAN, HSE06, DD-PBE0, HISS, with the search for lower states, in our DFT code (168 atoms): 137 s on one H200.", "single points in HSE06, with the search for lower states, in our DFT code (168 atoms): 41 s on one H200."]}